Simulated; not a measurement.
{"formula": "Ag2AlS3", "space_group": "Imm2", "property": "plasma frequency and Fermi velocity", "method": {"name": "r²SCAN", "program": "The DFT code and BoltzTraP2 26.3.1", "known_error": "In our tests on 28 metals, its plasma frequencies missed the measured ones by 13% in the median and were mostly too high, most of all in the magnets Fe and FeSn, at 1.7 and 2.6 times the measured."}, "notes": ["BoltzTraP2 interpolated the bands from 249 irreducible k-points. The sums over the Fermi surface are at 300 K, without spin–orbit coupling. The plasma frequency is Drude's, unscreened. All electrons are taken to have one mean free path λ, which isn't calculated. Correlations that make electrons heavier are left out."], "structure": {"cell": {"a": 3.71, "b": 11.72, "c": 5.994}, "sites": [["Ag", "4d", 0, 0.3376, 0], ["Al", "2a", 0, 0, 0.0189], ["S", "2b", 0, 0.5, 0.2958], ["S", "4d", 0, 0.1581, 0.2298]], "relaxed_in": "r²SCAN", "starting_structure": "a calculated one from the Alexandria database"}, "values": {"plasma_frequency_eV": 1.71, "rms_fermi_velocity_1e5_m_per_s": 2.26, "resistivity_times_mean_free_path_1e-16_ohm_m2": 40.3, "lowest_plasma_frequency_eV": 1.18, "highest_plasma_frequency_eV": 2.33, "resistivity_times_mean_free_path_along_best_axis_1e-16_ohm_m2": 21.5, "resistivity_times_mean_free_path_along_worst_axis_1e-16_ohm_m2": 72.4}, "ground_state": {"method": "r²SCAN", "program": "dft", "energy_above_hull_meV_per_atom": 85, "magnetic_order": "none"}, "notes_on_the_results": {"notes": ["The plasma frequency is 2.33 eV along a, 1.39 along b and 1.18 along c, with a root mean square of 1.71. On their own k-mesh, these sums have 0.47 states per eV and atom at the Fermi level.", "The resistivity times λ is 21.5 × 10⁻¹⁶ Ω m² along a, 70.9 along b and 72.4 along c, with a harmonic mean of 40.3."]}, "run_times": {"this_property": ["r²SCAN single point with band energies (6 atoms, 432 k-points, bands at 112 k-points): 25 s on 4 vCPUs (Intel Xeon).", "r²SCAN single point with band energies, 2 runs (6 atoms, 432 k-points): 6 s (bands at 249 k-points) and 19 s (bands at 320 k-points) on 16 vCPUs.", "BoltzTraP2, band interpolation and Boltzmann transport, 2 runs (6 atoms, 4 bands): 3 s (112 irreducible k-points) and 4 s (249 irreducible k-points) on 4 vCPUs (AMD EPYC).", "Together these used 8.8 vCPU-minutes."]}}